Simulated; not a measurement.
{"formula": "Cs3Tl2Cl9", "space_group": "R-3c", "property": "phonon spectrum", "method": {"name": "harmonic phonons by finite displacements in r²SCAN+rVV10", "program": "The DFT code for the forces and phonopy 4.13 for the interpolation, with our own scripts for the force constants and sums", "known_error": "In our tests of r²SCAN on insulators without moments, the highest optical frequency at Γ, without any longitudinal shift, was typically 1.3% from the measured one (91 crystals) and the entropy at 298 K 1.2% (62), with nine in ten within about 6 and 4%, but one soft polar mode was 30% too low."}, "notes": ["The force constants are from frozen waves at 4 distinct wavevectors, on a superlattice that is at least 19 Å across.", "The LO–TO splitting is from Born charges and ε∞ found by perturbation theory with r²SCAN.", "The optical frequencies at Γ are without the shift of the longitudinal modes.", "The sums over the modes are given whether or not the crystal survives to each temperature, and leave out anharmonicity and thermal expansion.", "An instability between the calculated wavevectors could be missed, as could a weak one to a uniform strain.", "The Debye temperature is that of a Debye spectrum with the same mean frequency, and can lie far from the usual one, which rests on the sound waves.", "The dispersion's lines are in the reciprocal axes of the conventional cell, and run from Γ up to the wave that doubles the primitive cell. A point with * is interpolated, which is least sure for the lowest branches, and can make a real mode imaginary. At ζ = 0 the longitudinal modes have their shift for that direction.", "Wavevectors q are in the reciprocal axes of the conventional cell.", "The vibrations are calculated without spin–orbit coupling, which can shift them with such heavy atoms.", "The remaining notes are on the crystal's structure and ground state.", "The gap of a halide in r²SCAN+rVV10 is typically 25 to 35% too narrow, by our tests."], "values": {"has_imaginary_modes": false, "highest_frequency_cm-1": 278, "optical_frequencies_at_gamma_cm-1": [29, 38, 38, 42, 42, 42, 42, 44, 46, 47, 47, 49, 49, 50, 50, 50, 52, 55, 55, 56, 56, 60, 60, 60, 62, 62, 71, 71, 76, 76, 78, 82, 82, 82, 82, 92, 92, 92, 93, 97, 97, 98, 101, 106, 107, 111, 111, 114, 114, 115, 115, 124, 131, 137, 137, 139, 139, 151, 151, 152, 152, 170, 170, 175, 175, 180, 183, 223, 228, 249, 249, 252, 252, 265, 266, 267, 267, 268, 268, 274, 275], "highest_longitudinal_frequency_at_gamma_cm-1": 276, "frequencies_at_zone_boundary_cm-1": {"q = (1/2, 0, 1/2)": [24, 24, 25, 25, 38, 38, 40, 40, 42, 42, 44, 44, 47, 47, 48, 48, 49, 49, 50, 50, 52, 52, 58, 58, 60, 60, 62, 62, 69, 69, 73, 73, 76, 76, 83, 83, 85, 85, 86, 86, 92, 92, 101, 101, 103, 103, 107, 107, 108, 108, 114, 114, 120, 120, 129, 129, 136, 136, 140, 140, 150, 150, 153, 153, 172, 172, 175, 175, 187, 187, 225, 225, 250, 250, 256, 256, 262, 262, 268, 268, 274, 274, 275, 275], "q = (0, 1/2, 1)": [27, 29, 31, 32, 32, 35, 36, 39, 40, 42, 42, 45, 47, 47, 47, 48, 49, 49, 51, 52, 53, 53, 56, 57, 58, 60, 61, 64, 67, 72, 72, 76, 78, 81, 81, 81, 83, 85, 86, 90, 91, 92, 93, 97, 101, 105, 107, 108, 109, 110, 115, 117, 117, 120, 128, 132, 135, 138, 142, 143, 146, 148, 150, 156, 167, 169, 174, 180, 187, 195, 224, 226, 249, 252, 255, 255, 258, 265, 268, 270, 270, 273, 273, 278], "q = (0, 0, 3/2)": [31, 31, 31, 31, 32, 32, 40, 40, 40, 40, 44, 44, 44, 44, 45, 45, 50, 50, 50, 50, 50, 50, 61, 61, 61, 61, 62, 62, 75, 75, 75, 75, 75, 75, 82, 82, 84, 84, 87, 87, 87, 87, 96, 96, 107, 107, 107, 107, 109, 109, 116, 116, 116, 116, 135, 135, 138, 138, 138, 138, 148, 148, 148, 148, 174, 174, 174, 174, 191, 191, 226, 226, 250, 250, 250, 250, 269, 269, 270, 270, 270, 270, 272, 272]}, "dispersion_cm-1": {"(ζ, 0, 0)": {"ζ = 0": [0, 0, 0, 29, 38, 38, 42, 42, 42, 42, 44, 46, 47, 47, 49, 49, 50, 50, 50, 51, 55, 55, 56, 56, 60, 60, 62, 62, 67, 71, 71, 76, 76, 78, 82, 82, 82, 82, 92, 92, 93, 94, 97, 97, 98, 101, 106, 107, 111, 111, 114, 115, 115, 123, 124, 131, 137, 139, 139, 146, 151, 151, 152, 152, 170, 170, 175, 178, 180, 183, 223, 228, 249, 249, 252, 264, 265, 266, 267, 267, 268, 274, 275, 276], "ζ = 3/4*": [25, 27, 27, 33, 34, 37, 38, 38, 40, 42, 43, 45, 45, 46, 48, 48, 48, 49, 50, 50, 52, 53, 55, 58, 60, 60, 62, 64, 69, 70, 72, 74, 80, 80, 81, 82, 83, 84, 86, 91, 91, 92, 93, 99, 101, 105, 107, 108, 110, 110, 114, 117, 117, 119, 130, 132, 136, 137, 138, 142, 147, 148, 151, 153, 170, 172, 174, 176, 184, 197, 224, 227, 250, 250, 251, 254, 263, 266, 266, 270, 272, 273, 273, 275], "ζ = 3/2": [27, 29, 31, 32, 32, 35, 36, 39, 40, 42, 42, 45, 47, 47, 47, 48, 49, 49, 51, 52, 53, 53, 56, 57, 58, 60, 61, 64, 67, 72, 72, 76, 78, 81, 81, 81, 83, 85, 86, 90, 91, 92, 93, 97, 101, 105, 107, 108, 109, 110, 115, 117, 117, 120, 128, 132, 135, 138, 142, 143, 146, 148, 150, 156, 167, 169, 174, 180, 187, 195, 224, 226, 249, 252, 255, 255, 258, 265, 268, 270, 270, 273, 273, 278]}, "(ζ, ζ, 0)": {"ζ = 0": [0, 0, 0, 29, 38, 38, 42, 42, 42, 42, 44, 46, 47, 47, 49, 49, 50, 50, 50, 51, 55, 55, 56, 56, 60, 60, 62, 62, 67, 71, 71, 76, 76, 78, 82, 82, 82, 82, 92, 92, 93, 94, 97, 97, 98, 101, 106, 107, 111, 111, 114, 115, 115, 123, 124, 131, 137, 139, 139, 146, 151, 151, 152, 152, 170, 170, 175, 178, 180, 183, 223, 228, 249, 249, 252, 264, 265, 266, 267, 267, 268, 274, 275, 276], "ζ = 1/3*": [21, 25, 29, 32, 33, 38, 38, 40, 41, 42, 44, 45, 46, 46, 47, 48, 49, 51, 51, 52, 53, 53, 54, 56, 58, 60, 61, 67, 67, 70, 72, 75, 78, 81, 81, 82, 82, 84, 86, 91, 91, 93, 94, 98, 101, 105, 106, 107, 110, 111, 113, 116, 118, 121, 127, 131, 135, 137, 139, 144, 147, 150, 150, 155, 168, 171, 173, 179, 185, 192, 224, 225, 250, 251, 256, 257, 259, 260, 269, 270, 272, 273, 273, 278], "ζ = 1/2": [27, 29, 31, 32, 32, 35, 36, 39, 40, 42, 42, 45, 47, 47, 47, 48, 49, 49, 51, 52, 53, 53, 56, 57, 58, 60, 61, 64, 67, 72, 72, 76, 78, 81, 81, 81, 83, 85, 86, 90, 91, 92, 93, 97, 101, 105, 107, 108, 109, 110, 115, 117, 117, 120, 128, 132, 135, 138, 142, 143, 146, 148, 150, 156, 167, 169, 174, 180, 187, 195, 224, 226, 249, 252, 255, 255, 258, 265, 268, 270, 270, 273, 273, 278]}, "(0, 0, ζ)": {"ζ = 0": [0, 0, 0, 29, 38, 38, 42, 42, 42, 42, 44, 46, 47, 47, 49, 49, 50, 50, 50, 52, 55, 55, 56, 56, 60, 60, 60, 62, 62, 71, 71, 76, 76, 78, 82, 82, 82, 82, 92, 92, 92, 97, 97, 98, 101, 106, 107, 111, 111, 114, 114, 115, 115, 124, 124, 131, 137, 137, 139, 139, 151, 151, 152, 152, 170, 170, 175, 175, 183, 208, 223, 228, 249, 249, 252, 252, 266, 267, 267, 268, 268, 271, 274, 275], "ζ = 3/4*": [18, 18, 30, 30, 38, 38, 40, 40, 42, 42, 43, 43, 44, 44, 47, 47, 48, 49, 49, 49, 54, 54, 57, 60, 60, 61, 61, 61, 66, 71, 71, 74, 80, 80, 82, 83, 83, 83, 88, 88, 90, 92, 96, 102, 102, 103, 108, 108, 109, 114, 115, 115, 118, 118, 130, 134, 135, 135, 140, 140, 148, 148, 152, 152, 171, 171, 175, 175, 183, 203, 225, 228, 250, 250, 251, 251, 267, 267, 267, 270, 270, 271, 273, 274], "ζ = 3/2": [31, 31, 31, 31, 32, 32, 40, 40, 40, 40, 44, 44, 44, 44, 45, 45, 50, 50, 50, 50, 50, 50, 61, 61, 61, 61, 62, 62, 75, 75, 75, 75, 75, 75, 82, 82, 84, 84, 87, 87, 87, 87, 96, 96, 107, 107, 107, 107, 109, 109, 116, 116, 116, 116, 135, 135, 138, 138, 138, 138, 148, 148, 148, 148, 174, 174, 174, 174, 191, 191, 226, 226, 250, 250, 250, 250, 269, 269, 270, 270, 270, 270, 272, 272]}}, "density_of_states": {"bin_width_cm-1": 20, "percent_of_modes": [1, 9, 20, 10, 12, 12, 7, 6, 5, 2, 0, 2, 5, 9]}, "mean_frequency_cm-1": 117, "mean_frequency_by_element_cm-1": {"Cs": 52, "Tl": 84, "Cl": 146}, "debye_temperature_of_the_mean_frequency_K": 224, "widest_gap_cm-1": 21, "branch_groups": [{"branches": 64, "range_cm-1": [0, 156], "kinetic_energy_percent": {"Cl": 56, "Cs": 28, "Tl": 16}}, {"branches": 6, "range_cm-1": [167, 208], "kinetic_energy_percent": {"Cl": 95}}, {"branches": 2, "range_cm-1": [223, 228], "kinetic_energy_percent": {"Cl": 95}}, {"branches": 12, "range_cm-1": [249, 278], "kinetic_energy_percent": {"Cl": 89, "Tl": 11}}], "zero_point_energy_meV_per_atom": 21.7, "vibrational_free_energy_meV_per_atom": {"50 K": 20, "100 K": 12, "200 K": -18, "298 K": -59, "600 K": -230, "1000 K": -516}, "vibrational_entropy_J_per_K_mol_atoms": {"50 K": 9.5, "100 K": 20.7, "200 K": 35.6, "298 K": 45.0, "600 K": 62.2, "1000 K": 74.8}, "isochoric_heat_capacity_J_per_K_mol_atoms": {"50 K": 12.9, "100 K": 19.3, "200 K": 23.1, "298 K": 24.1, "600 K": 24.7, "1000 K": 24.9}, "isochoric_specific_heat_at_298_K_J_per_g_K": 0.299, "mean_on_site_force_constant_N_per_m": {"Cs": 23, "Tl": 149, "Cl": 55}, "rms_displacement_along_one_axis_at_298_K_Å": {"Cs": 0.166, "Tl": 0.14, "Cl": 0.164}, "rms_displacement_along_one_axis_at_0_K_Å": {"Cs": 0.052, "Tl": 0.04, "Cl": 0.066}, "rms_displacement_by_axis_at_298_K_Å": {"Cs": {"c": 0.173, "perpendicular to c": 0.163}, "Tl": {"c": 0.144, "perpendicular to c": 0.138}, "Cl": {"c": 0.17, "perpendicular to c": 0.161}}}, "structure": {"cell": {"a": 12.75, "c": 18.102}, "sites": [["Cs", "18e", 0.3384, 0, 0.25], ["Tl", "12c", 0, 0, 0.1474], ["Cl", "18e", 0.8422, 0, 0.25], ["Cl", "36f", 0.0036, 0.1783, 0.4134]], "relaxed_in": "r²SCAN+rVV10", "starting_structure": "a measured one from the Crystallography Open Database"}, "ground_state": {"method": "r²SCAN+rVV10", "program": "dft", "energy_above_hull_meV_per_atom": 0, "magnetic_order": "none"}, "notes_on_the_results": {"notes": ["The zone's boundary is listed only where a wave doubles the cell. The softest mode there has 47% of its kinetic energy on Tl, 29% on Cs and 24% on Cl, and moves the atoms mostly along c. Tl moves furthest."]}, "run_times": {"this_property": ["r²SCAN+rVV10 single point, 69 runs: from 14 s (28 atoms, 32 k-points) to 60 s (56 atoms, 16 k-points) on 16 vCPUs (AMD EPYC), summing to 42 min.", "r²SCAN DFPT permittivity and Born charges with their ground state (28 atoms, 3×3×3 k-mesh, further k-points of its own for the field's response): 39 s on 16 vCPUs (AMD EPYC).", "phonopy, phonon spectrum and thermal properties from given force constants (28 atoms): 5 s on 4 vCPUs (AMD EPYC).", "phonopy, phonon density of states from given force constants (28 atoms): 3 s on 4 vCPUs (AMD EPYC).", "phonopy, phonon dispersion from given force constants (28 atoms): 3 s on 4 vCPUs (AMD EPYC).", "Together these used 11 vCPU-hours."]}}